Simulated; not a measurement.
{"material": "amorphous SiO₂/largely crystalline HfO₂ with an oxide layer of 75% P and 25% Ge", "family": "dipole layers between amorphous silica and largely crystalline hafnia", "design": {"dopant": "P", "codopant": "Ge", "share": 25}, "added_cations_1e14_per_cm2": {"Ge": 1.81, "P": 5.44}, "method": "Learned potentials made this structure. NEP89 quenched the two films, and PET-MAD relaxed them, and then, with every mass set to 25 u, melted the middle of the stack at 5000 K, held it at 3200 K for 4.5 ps, cooled it to 1400 K in 9 ps and then to 100 K, and relaxed it. r²SCAN at 500 eV (PAW, Γ point, dipole correction) then relaxed it for up to 12 steps, towards 0.12 eV/Å. Atoms tagged 0 stayed where the potentials put them, and those tagged 2 moved as one body. The undoped stacks' and crystalline oxides' values were calculated beforehand in the DFT code, with the same PAW files. A threshold shift is the vacuum step of a blank, which is the same stack with a layer of HfO₂, less this stack's. In trials with P alone, no chain of bonds joined the silica to the hafnia in 3 of 16 cells. The shift of such a cell is that of two separate faces with the oxide between them, and not of a bonded gate stack.", "check_against_measurements": "This method missed its check: for six elements, differences between mean shifts were 0.32 V off, where 0.25 was allowed and predicting no change gives 0.44. That supports a large change's direction, and not its size. The other quantities are unchecked. No measured shift was compared for Ge. No measured shift was compared for P.", "limits": "There is no silicon channel, gate metal or fixed charge, and the layer was put at the interface by hand. The potentials have no explicit long-range electrostatics. PET-MAD's energies favour large dipoles more than r²SCAN's do, so it probably exaggerates differences between layers. The slab's free faces can set its gap. The melt's height is fixed by an assumed volume for each oxide, which the added thickness mostly repeats.", "note": "This is one small glass. Its step scatters from glass to glass by 0.6 to 1.2 V, depending on the layer, so only the mean of many is a prediction. A state's shares are as the DFT code divides it among the atoms, and another division would give other shares.", "zero_of_the_shifts": "The blank only adds HfO₂ to HfO₂, which should shift nothing, yet its vacuum step lies 0.26 ± 0.05 V from that of the stack with no layer, for an unknown cause. So the zero of these shifts is unsure by about that much, and those from the blank were mostly more negative than the measured ones. This layer's mean shift is negative from the blank and positive from the stack with no layer, so the calculation doesn't show which way it moves a threshold.", "threshold_shift_of_all_cells_V": {"mean": -0.185, "standard_error": 0.107, "cells": 119, "mean_from_the_stack_with_no_layer": 0.08}, "r2SCAN": {"vacuum_step_hafnia_less_silica_eV": 1.391, "slab_gap_eV": 3.289, "highest_filled_state_shares": {"O": 0.95, "Si": 0.0, "Hf": 0.05, "P": 0.0, "Ge": 0.0}, "lowest_empty_state_shares": {"O": 0.7, "Si": 0.22, "Hf": 0.01, "P": 0.03, "Ge": 0.04}, "threshold_shift_V": -1.845, "largest_force_left_eV_per_angstrom": 2.259, "dopants": {"Ge": {"effective_coordination_number": 3.94, "oxygen_bond_angstrom": 1.738, "share_of_its_oxygens_on_Si": 0.25, "share_of_its_oxygens_on_Hf": 0.12}, "P": {"effective_coordination_number": 3.9, "oxygen_bond_angstrom": 1.542, "share_of_its_oxygens_on_Si": 0.21, "share_of_its_oxygens_on_Hf": 0.46}}, "Si_O_Si_bridges": 44, "oxygens_on_one_Si": 8, "O_O_bonds": 0}, "structure_from_the_learned_potentials": {"cell_angstrom": [10.5, 10.5, 30.0], "elements": "O O Si Si Si O O O Si O O Si O O Si O Si O Si Si O O O O O Si O Si O O O O Si O Si Si O O Si O O O O Si O O O O O O Si O O Si O O O O O O Si O Si O Si Si O O O Si Si O O O O O O O Hf O O Hf O Hf O Hf Hf O Hf O Hf Hf O O Hf O O O Hf O O O O O O Hf O O Hf O O Hf O O Hf O Hf O Hf O Hf Hf Hf O Hf O Hf O O O Hf O O O O O O O O O Hf O O Hf O O O O O P O O O P O O O O O Ge O O O O P Ge O P P O P", "tags": "111000111001100110111010000111100000001000100111101011110011111010111000221111211121221112211211222122211221112111112111122122111212121122111112111111111111111111111111111", "positions_angstrom": [[4.468, 9.378, 10.548], [9.639, 0.525, 10.614], [0.696, 6.194, 10.901], [5.177, 0.056, 6.747], [10.236, 8.836, 7.133], [8.065, 0.122, 8.446], [3.161, 3.336, 12.072], [1.716, 0.183, 10.405], [6.231, 0.888, 12.317], [1.141, 4.42, 7.526], [4.697, 5.555, 5.566], [1.662, 3.232, 11.456], [7.73, 0.732, 12.873], [2.021, 5.082, 5.161], [1.091, 3.98, 5.96], [0.536, 9.674, 12.435], [4.442, 9.062, 12.135], [6.965, 6.523, 6.709], [9.01, 9.941, 9.563], [4.808, 4.805, 9.344], [1.126, 6.282, 9.359], [5.476, 10.496, 8.31], [8.022, 6.721, 9.106], [4.266, 1.364, 6.348], [8.49, 2.088, 6.717], [3.159, 6.142, 5.692], [2.283, 10.496, 5.376], [5.063, 0.218, 9.816], [0.993, 4.722, 11.537], [1.673, 2.726, 9.907], [5.082, 6.19, 10.156], [9.384, 10.019, 6.337], [2.674, 8.983, 5.89], [4.204, 9.258, 6.467], [2.622, 1.268, 6.36], [8.585, 3.684, 6.373], [8.774, 4.814, 7.554], [2.877, 6.382, 7.279], [2.369, 1.332, 9.461], [6.706, 0.15, 6.14], [2.934, 7.616, 5.008], [1.292, 8.655, 6.721], [0.813, 1.978, 12.161], [8.154, 0.487, 6.868], [1.854, 2.555, 5.781], [8.245, 8.85, 10.49], [3.208, 4.696, 9.186], [5.278, 10.2, 12.906], [5.251, 3.614, 10.359], [9.471, 7.399, 6.94], [4.777, 3.526, 11.917], [7.084, 4.106, 5.782], [7.188, 6.603, 11.609], [10.49, 1.299, 16.326], [6.31, 0.726, 10.709], [4.867, 7.551, 12.43], [10.009, 3.853, 5.527], [5.543, 4.683, 7.93], [2.911, 9.192, 12.753], [9.692, 6.646, 11.123], [8.279, 7.236, 10.602], [5.261, 4.966, 12.538], [0.52, 0.529, 11.435], [2.164, 1.002, 7.92], [5.607, 6.324, 11.689], [2.068, 5.464, 8.342], [10.051, 0.841, 14.826], [3.924, 1.363, 9.851], [5.551, 2.325, 12.672], [8.352, 6.4, 7.572], [6.032, 5.204, 6.456], [10.206, 9.215, 8.713], [9.334, 3.367, 23.348], [1.828, 10.228, 22.729], [2.61, 3.138, 19.181], [6.597, 3.827, 16.13], [0.861, 4.783, 18.028], [2.023, 7.278, 18.979], [3.27, 8.628, 23.177], [7.282, 6.582, 14.854], [7.64, 4.567, 21.341], [8.564, 5.326, 19.721], [9.912, 8.711, 24.992], [5.894, 3.774, 22.23], [1.859, 1.633, 24.654], [3.04, 1.591, 22.991], [8.811, 8.532, 19.732], [4.956, 5.752, 22.158], [8.752, 1.764, 19.485], [4.088, 3.41, 23.143], [8.645, 1.448, 23.143], [0.505, 0.136, 21.025], [2.898, 8.188, 21.244], [6.769, 4.784, 23.888], [5.954, 10.483, 22.053], [7.398, 7.056, 19.692], [9.725, 7.061, 23.106], [7.171, 7.774, 24.919], [5.896, 6.648, 23.967], [4.588, 1.335, 21.249], [9.839, 10.203, 22.852], [1.463, 3.583, 22.854], [1.94, 8.679, 24.807], [6.749, 2.104, 22.835], [7.537, 0.106, 15.557], [0.585, 6.954, 24.567], [1.682, 6.843, 22.869], [1.873, 1.731, 21.323], [5.944, 7.399, 20.983], [0.053, 8.594, 20.94], [1.851, 5.058, 24.877], [5.412, 1.735, 19.45], [0.45, 1.746, 19.31], [9.437, 10.398, 19.619], [2.211, 1.248, 18.508], [4.567, 6.754, 19.638], [8.678, 5.271, 23.108], [8.354, 9.115, 17.578], [0.917, 3.418, 20.613], [7.135, 2.74, 18.407], [1.003, 6.86, 20.792], [2.982, 5.204, 23.168], [0.47, 3.416, 24.548], [3.586, 8.298, 17.461], [8.341, 8.571, 23.514], [9.854, 1.451, 24.835], [3.596, 8.909, 19.449], [10.242, 5.197, 21.278], [7.678, 9.009, 21.37], [7.338, 10.364, 23.511], [3.827, 4.872, 19.333], [9.875, 5.242, 24.888], [9.654, 1.825, 21.374], [5.355, 8.419, 22.73], [7.367, 6.859, 22.529], [1.906, 10.065, 19.576], [3.9, 6.794, 24.229], [4.266, 0.052, 23.415], [8.376, 8.424, 13.378], [5.328, 9.289, 20.345], [8.039, 4.673, 15.085], [5.186, 3.699, 20.306], [9.493, 3.621, 19.363], [0.646, 10.301, 24.441], [6.672, 0.422, 17.892], [8.362, 2.921, 14.293], [1.345, 0.646, 16.792], [0.283, 2.916, 16.361], [6.945, 5.155, 18.228], [7.829, 10.439, 17.103], [1.484, 7.45, 16.534], [0.902, 5.12, 15.492], [4.067, 0.488, 18.605], [8.534, 7.363, 14.369], [7.05, 1.133, 20.464], [9.473, 7.796, 15.604], [1.589, 7.444, 11.578], [4.912, 3.54, 17.882], [9.48, 6.073, 14.016], [8.389, 1.183, 14.393], [3.267, 5.757, 17.425], [9.244, 4.83, 16.639], [1.246, 7.797, 13.977], [9.078, 1.07, 17.243], [1.536, 8.518, 12.686], [0.429, 6.834, 15.261], [9.889, 6.811, 19.348], [2.613, 7.118, 17.54], [6.398, 3.872, 17.66], [2.386, 5.094, 20.846], [0.249, 4.415, 16.755]]}, "structure_after_r2SCAN": {"cell_angstrom": [10.5, 10.5, 30.0], "elements": "O O Si Si Si O O O Si O O Si O O Si O Si O Si Si O O O O O Si O Si O O O O Si O Si Si O O Si O O O O Si O O O O O O Si O O Si O O O O O O Si O Si O Si Si O O O Si Si O O O O O O O Hf O O Hf O Hf O Hf Hf O Hf O Hf Hf O O Hf O O O Hf O O O O O O Hf O O Hf O O Hf O O Hf O Hf O Hf O Hf Hf Hf O Hf O Hf O O O Hf O O O O O O O O O Hf O O Hf O O O O O P O O O P O O O O O Ge O O O O P Ge O P P O P", "tags": "111000111001100110111010000111100000001000100111101011110011111010111000221111211121221112211211222122211221112111112111122122111212121122111112111111111111111111111111111", "positions_angstrom": [[4.625, 9.337, 10.535], [9.591, 0.469, 10.644], [0.718, 6.18, 10.964], [5.177, 0.056, 6.747], [10.236, 8.836, 7.133], [8.065, 0.122, 8.446], [3.138, 3.3, 12.077], [1.662, 0.157, 10.384], [6.261, 0.922, 12.386], [1.141, 4.42, 7.526], [4.697, 5.555, 5.566], [1.646, 3.202, 11.468], [7.691, 0.958, 13.136], [2.021, 5.082, 5.161], [1.091, 3.98, 5.96], [0.548, 9.725, 12.491], [4.537, 9.045, 12.126], [6.965, 6.523, 6.709], [8.986, 9.91, 9.56], [4.771, 4.76, 9.336], [1.278, 6.319, 9.454], [5.476, 10.496, 8.31], [8.041, 6.729, 9.098], [4.266, 1.364, 6.348], [8.49, 2.088, 6.717], [3.159, 6.142, 5.692], [2.283, 10.496, 5.376], [5.145, 0.218, 9.844], [1.004, 4.696, 11.551], [1.684, 2.694, 9.917], [4.895, 6.149, 10.173], [9.384, 10.019, 6.337], [2.674, 8.983, 5.89], [4.204, 9.258, 6.467], [2.622, 1.268, 6.36], [8.585, 3.684, 6.373], [8.774, 4.814, 7.554], [2.877, 6.382, 7.279], [2.376, 1.299, 9.479], [6.706, 0.15, 6.14], [2.934, 7.616, 5.008], [1.292, 8.655, 6.721], [0.789, 1.959, 12.159], [8.154, 0.487, 6.868], [1.854, 2.555, 5.781], [8.138, 8.825, 10.369], [3.196, 4.571, 9.067], [5.355, 10.176, 12.905], [5.223, 3.591, 10.365], [9.471, 7.399, 6.94], [4.746, 3.508, 11.932], [7.084, 4.106, 5.782], [7.117, 6.399, 11.449], [10.089, 2.363, 16.421], [6.373, 0.765, 10.76], [4.899, 7.529, 12.43], [10.009, 3.853, 5.527], [5.543, 4.683, 7.93], [2.97, 9.252, 12.619], [9.694, 6.552, 11.016], [8.263, 7.226, 10.657], [5.197, 4.944, 12.562], [0.486, 0.525, 11.438], [2.164, 1.002, 7.92], [5.543, 6.262, 11.671], [2.068, 5.464, 8.342], [9.699, 1.575, 15.037], [3.928, 1.291, 9.892], [5.475, 2.299, 12.688], [8.352, 6.4, 7.572], [6.032, 5.204, 6.456], [10.206, 9.215, 8.713], [8.626, 4.847, 23.936], [1.12, 11.707, 23.318], [2.456, 4.302, 19.807], [6.157, 5.01, 16.576], [0.522, 5.019, 18.083], [1.174, 8.858, 19.433], [2.563, 10.108, 23.766], [7.048, 7.111, 14.73], [6.942, 6.027, 21.959], [7.864, 6.727, 20.326], [9.205, 10.191, 25.581], [5.195, 5.267, 22.82], [1.151, 3.112, 25.242], [2.332, 3.071, 23.58], [8.174, 9.932, 20.307], [4.216, 7.246, 22.736], [7.915, 3.098, 19.99], [3.38, 4.889, 23.732], [7.938, 2.928, 23.732], [-0.197, 1.606, 21.586], [2.164, 9.631, 21.783], [6.062, 6.264, 24.477], [5.252, 11.982, 22.645], [6.713, 8.477, 20.271], [9.017, 8.541, 23.695], [6.464, 9.254, 25.507], [5.188, 8.127, 24.556], [3.856, 2.9, 21.893], [9.131, 11.682, 23.441], [0.756, 5.063, 23.443], [1.232, 10.159, 25.396], [6.05, 3.571, 23.371], [7.209, 0.873, 15.99], [-0.123, 8.434, 25.156], [0.974, 8.323, 23.457], [1.107, 3.219, 21.952], [5.245, 8.892, 21.562], [-0.658, 10.032, 21.523], [1.144, 6.538, 25.465], [4.484, 3.355, 20.11], [-0.186, 3.211, 19.899], [8.779, 11.829, 20.152], [1.511, 2.738, 19.012], [3.851, 8.25, 20.16], [7.971, 6.751, 23.697], [8.253, 10.225, 18.045], [0.066, 4.831, 21.283], [6.244, 4.017, 18.887], [0.318, 8.315, 21.385], [2.274, 6.684, 23.757], [-0.237, 4.896, 25.137], [2.807, 9.797, 17.956], [7.634, 10.05, 24.102], [9.147, 2.931, 25.424], [2.889, 10.401, 19.989], [9.504, 6.62, 21.926], [6.96, 10.485, 21.902], [6.63, 11.844, 24.1], [3.17, 6.372, 19.811], [9.167, 6.722, 25.477], [8.869, 3.274, 21.902], [4.648, 9.899, 23.319], [6.649, 8.349, 23.11], [1.228, 11.577, 20.14], [3.193, 8.274, 24.818], [3.559, 1.532, 24.004], [8.286, 8.25, 12.711], [4.566, 10.765, 20.964], [7.648, 5.216, 15.354], [4.585, 5.331, 20.837], [8.729, 5.003, 19.892], [-0.061, 11.781, 25.03], [6.62, 1.613, 18.374], [7.531, 3.412, 14.584], [1.0, 2.172, 17.1], [-0.535, 3.989, 15.917], [6.674, 6.48, 18.586], [7.665, 11.507, 17.517], [0.781, 8.798, 16.839], [0.605, 6.172, 15.798], [3.399, 1.903, 19.164], [8.36, 7.509, 14.001], [6.222, 2.582, 20.948], [9.209, 8.432, 15.057], [1.5, 7.39, 11.837], [4.333, 5.418, 18.244], [9.061, 6.139, 14.014], [7.992, 1.769, 14.682], [2.403, 7.246, 17.976], [8.855, 5.916, 16.833], [1.408, 8.155, 14.206], [8.808, 2.171, 17.432], [1.594, 8.615, 12.77], [0.226, 7.861, 15.542], [9.262, 8.15, 19.942], [1.841, 8.632, 18.066], [5.864, 5.308, 18.08], [1.538, 6.489, 21.147], [-0.22, 5.299, 16.803]]}, "run_times": ["melt and quench of 2 cells with the learned potential PET-MAD, 64 runs (171 atoms): 2,592 to 8,457 s each on 4 vCPUs (AMD EPYC, Intel Xeon).", "r²SCAN relaxation, 127 runs (171 atoms): 116 to 1,870 s each on 16 vCPUs (AMD EPYC, Intel Xeon).", "HSE06 single point, 4 runs (171 atoms): 499 to 594 s each on 16 vCPUs (AMD EPYC)."]}